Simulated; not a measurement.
{"formula": "Ti3RhPd2", "space_group": "Pmmm", "property": "magnetic moments under pressure", "method": {"name": "r²SCAN, from cells of slightly less and more volume with the shape and atoms relaxed, at 0 K", "program": "dft", "known_error": "In our tests of r²SCAN on three strongly magnetic metals, the net moment's fall with pressure was within 12% of the measured one in two of them, but three times too small in YFe₂, and in 29 crystals whose d ln m/d ln V was 1 or more, another meta-GGA found no magnetic order in half, and typically differed by a factor of two in the rest."}, "caution": "The crystal's structure or ground state is in some doubt; see the notes after the results.", "structure": {"cell": {"a": 2.883, "b": 3.688, "c": 8.584}, "sites": [["Ti", "1a", 0, 0, 0], ["Ti", "2q", 0, 0, 0.3427], ["Rh", "1h", 0.5, 0.5, 0.5], ["Pd", "2t", 0.5, 0.5, 0.1662]], "relaxed_in": "r²SCAN", "starting_structure": "a calculated one from the Alexandria database"}, "values": {"log_moment_slope_with_log_volume": 2.48, "hydrostatic_bulk_modulus_GPa": 173}, "ground_state": {"method": "r²SCAN", "program": "dft", "energy_above_hull_meV_per_atom": 53, "magnetic_order": "antiferromagnetic", "kind_of_order_is_decided_in_this_method": false}, "notes_on_the_results": {"notes": ["With 2% less and more volume (steps of 0.02 in ln V), and the shape and atoms relaxed, in the same magnetic order, the pressure changes by +3.62 and −3.30 GPa, which is a bulk modulus of 173 GPa. Each 1% of volume changes a by 0.37%, b by 0.24% and c by 0.40%.", "The integral of the spin density's size, which is 0.30 μB per atom, changes by −4.81% when squeezed and by +5.12% when stretched, so d ln m/d ln V is 2.48.", "The remaining notes are on the crystal's structure and ground state.", "The crystal's relaxation began in space group P4/mmm with 6 atoms in the primitive cell, and didn't keep that symmetry.", "The magnetic order is undecided, since a start with parallel spins from this structure ends lower. Only some starts reach its moments, and DFT often gives such a metal moments that the real one lacks, so this one's may not be real.", "Against the structure on which the magnetic orders were first compared, the lowest one's relaxation strains the crystal by up to 13.0%.", "Relaxed from the crystal's structure, a start with parallel spins ends as low or lower, so the magnetic order is in doubt."]}, "run_times": {"this_property": ["r²SCAN relaxation in a fixed cell, 8 runs (12 atoms, 480 k-points, spin-polarised): from 42 s (1 step) to 2.0 min (4 steps) on 16 vCPUs, summing to 8.5 min."]}}